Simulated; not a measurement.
{"step": "CH3C* → CH2C* + H*", "face": "Ni(111)", "about": "Part of a network of reactions for the thermal atomic layer deposition of Ni on itself. The slab was cut from the crystal at rev-vdW-DF2's lattice (a = 3.497 Å), and is 6.1 Å thick, with its lowest 50% of atoms held. It's a magnet in rev-vdW-DF2, with up to 0.7 μB on an atom, and the learned potentials that proposed its structures take no spin. In rev-vdW-DF2's tests of this slab with Cl, CO and an adatom, a finer k-mesh than the energies' moved an energy of adsorption by up to 0.01 eV (0.8%), a wider cell (where the site was the same) by 0.007 eV (0.4%), and more held layers by 0.01 eV (0.6%), where the percentages are of those energies' mean size. r²SCAN+rVV10 makes the clean slab a stronger magnet than rev-vdW-DF2 does (0.81 μB an atom against 0.65), and can stand apart on it: counted from CH₄ and H₂, it puts a C atom 0.48 eV higher, against at most 0.13 on the pure metals without spin.", "method": "Plane-wave PAW DFT in our DFT code. rev-vdW-DF2 made the structures and vibrations, from starts that learned potentials proposed, and r²SCAN+rVV10, optB88-vdW and RPBE are single points on those structures. optB88-vdW is close kin to rev-vdW-DF2, so their agreement shows little, and RPBE has no dispersion, so it binds large fragments too weakly. A star marks what is adsorbed. Each fragment is alone in its cell on a clean face, where a film that grows is crowded and rough. Energies are electronic, with no zero-point energy unless they say so. The slab is Ni64, with its lowest 32 atoms held, in a cell of 0.85 nm² by 22.5 Å, with a dipole correction. Its k-mesh is 2×2 shifted for structures and 3×3 shifted for energies, which are extrapolated from a Gaussian smearing of 0.2 eV. Each energy had a search for lower electronic states. rev-vdW-DF2's also tested for a magnet, and the other methods have spin only where it found one. Wavenumbers are with the slab held still, so by the reduced mass the stretch of a bond to one of its atoms is too low, by up to about half where that atom is much the lighter. Reactants and products are each at their lowest found, and apart, from runs that aren't among those timed here. Atoms count as bonded within 1.22 times the sum of their covalent radii plus 0.1 Å, and hollows of different stacking aren't told apart.", "search": "The learned potential PET-MAD began 18 scans and 40 guesses with the bonds half made, and refined the lowest, which it also tried at 24 other places. Another learned potential climbed from 32 copies of the lowest tops. DFT tried 3 of the lowest paths, and a lower one may exist. Moves between sites and conformers are taken to be faster than the step. One calculator jumped between all these structures, which is the likely cause of any warning on its trajectory's energy.", "known_errors": ["Against 15 barriers of small molecules on Ru, Rh, Ir and NiAl, derived from measurements (three are those of functionals that match molecular beams, one of them RPBE), the mean absolute error was 0.41 eV (46% of the mean size) in rev-vdW-DF2, 0.50 (55%) in r²SCAN+rVV10, 0.35 (39%) in optB88-vdW and 0.16 (18%) in RPBE. On average rev-vdW-DF2 put the 7 from the gas 0.56 eV (77%) too low, the 5 splittings on the surface 0.29 eV (31%) too low and the 3 recombinations 0.28 eV (22%) too high. In rev-vdW-DF2, 29 differences between them of over 0.2 eV (0.87 on average) were 58% off, and 86% had the right sign. So rev-vdW-DF2 missed our pass mark (0.2 eV and 25%, with differences under 50% off and 85% right in sign). RPBE met it. Trends between faces are barely tested. No measured case had a halogen, a precursor or a large ligand, or was on Mo or a silicide.", "A random 162 steps were searched again on PET-MAD alone, about three times as hard and from another seed. In rev-vdW-DF2 its top was over 0.1 eV lower (about 14% of a typical barrier) in 24, and that much higher in 11. Only 10 of the lower ones were converged saddles that lead to the products, and those were at most 0.5 eV lower.", "As a test of the program alone, VASP made r²SCAN+rVV10 single points on the same structures for 1099 steps of smaller fragments without spin. Its barriers differed from our DFT code's by a mean 0.004 eV (0.6% of their mean size), and by at most 0.03."], "outcome": "The top is a saddle that was converged on DFT's forces, with a negative curvature along its mode. DFT relaxations from its two sides gave the structures before and after it. Those could stop at 0.05 eV/Å, so either may be a shelf and no true minimum.", "top_above_the_reactants_eV": {"rev-vdW-DF2": 0.91, "r²SCAN+rVV10": 0.85, "optB88-vdW": 0.99, "RPBE": 1.11, "range": "0.26 eV, 27% of their mean size (0.14 eV without RPBE)"}, "reaction_energy_eV": {"rev-vdW-DF2": 0.23, "r²SCAN+rVV10": 0.14, "optB88-vdW": 0.28, "RPBE": 0.43, "range": "0.29 eV, 107% of their mean size (0.14 eV without RPBE)", "signs": "agree"}, "rates": {"about": "By transition-state theory, at kT/h over the highest in free energy of the top and the two sides, with no tunnelling, diffusion or count of equivalent paths. Where two fragments meet, a constant is per site, and is to be multiplied by both coverages. The adsorbate's atoms vibrate harmonically on a rigid slab, with imaginary modes and those under 50 cm⁻¹ raised to that, which understates the entropy of what is loosely bound.", "°C": [200, 300, 400], "forward": {"rev-vdW-DF2_zero_point_change_to_the_top_eV": -0.14, "rev-vdW-DF2_prefactor_over_the_top_at_300_°C_per_s": "2.1e+12", "log10_rate_constant_per_s": {"rev-vdW-DF2": [4.1, 5.6, 6.6], "r²SCAN+rVV10": [4.7, 6.1, 7.0], "optB88-vdW": [3.2, 4.8, 6.0], "RPBE": [1.9, 3.8, 5.1], "range": [2.8, 2.3, 1.9], "range_without_RPBE": [1.5, 1.3, 1.0]}}, "backward": {"rev-vdW-DF2_zero_point_change_to_the_top_eV": -0.02, "rev-vdW-DF2_prefactor_over_the_top_at_300_°C_per_s": "1.1e+13", "log10_rate_constant_per_s": {"rev-vdW-DF2": [6.0, 7.3, 8.2], "r²SCAN+rVV10": [5.6, 6.9, 7.9], "optB88-vdW": [5.6, 7.0, 7.9], "RPBE": [6.0, 7.2, 8.1], "range": [0.4, 0.4, 0.3], "range_without_RPBE": [0.4, 0.4, 0.3]}}}, "in_rev-vdW-DF2": {"apart": {"CH3C*": "C to 3 Ni", "CH2C*": "C to 3 Ni; C to 1 Ni", "H*": "H to 3 Ni"}, "along_the_path": {"before": {"eV_against_the_top_on_the_structures_mesh": -0.9, "parting_C2–H4_Å": 1.1, "bonded": "C to 3 Ni"}, "top": {"eV_against_the_top_on_the_structures_mesh": 0.0, "parting_C2–H4_Å": 1.57, "bonded": "C to 3 Ni; C to 1 Ni; H to 1 Ni"}, "after": {"eV_against_the_top_on_the_structures_mesh": -0.56, "parting_C2–H4_Å": 2.65, "bonded": "C to 3 Ni; C to 1 Ni; H to 3 Ni"}}, "at_the_top": {"bonds_to_the_slab_Å": {"C1–Ni(s)": [1.83, 1.83, 1.91], "C2–Ni(s)": [2.12], "H4–Ni(s)": [1.55]}, "own_bonds_Å": {"C1–C2": 1.43, "C2–H3": 1.1, "C2–H5": 1.1}, "bader_charge_e": -0.41, "bader_charges_e": {"C1": -0.43, "C2": -0.07, "H3": 0.07, "H4": -0.04, "H5": 0.07}, "work_function_eV": {"clean": 5.33, "with_it": 4.79}, "d_band_centre_of_the_bonded_atoms_when_clean_eV": -1.46, "moment_of_the_cell_μB": {"clean": 41.45, "with_it": 39.65}, "largest_move_of_a_slab_atom_Å": 0.15, "wavenumbers_cm-1": "985i 136 260 306 429 449 520 843 978 1023 1211 1399 1677 2978 3052", "structure_Å": "C1 0.00 0.00 1.22; C2 0.02 -1.05 2.18; H3 0.95 -1.23 2.74; H4 0.05 -2.42 1.41; H5 -0.89 -1.26 2.76; Ni(s) -1.25 0.70 0.08; Ni(s) 0.00 -1.55 0.12; Ni(s) 1.24 0.71 0.08"}}, "run_times": ["a search for a fragment's poses with the learned potential PET-MAD (69 atoms): 235 s on 16 vCPUs (Intel Xeon).", "a search for a step's saddles with the learned potential PET-MAD (69 atoms): 1,139 s on 16 vCPUs (Intel Xeon).", "rev-vdW-DF2 search for a saddle and its ends in our DFT code, with the learned potential PET-MAD choosing the steps, 2 runs (69 atoms): 569 to 778 s each on 16 vCPUs (AMD EPYC).", "rev-vdW-DF2 relaxation of a slab in our DFT code (64 atoms): 78 s on 16 vCPUs (AMD EPYC).", "rev-vdW-DF2 single point on a slab in our DFT code, with a search for lower electronic states, 3 runs (64 to 69 atoms): 145 to 264 s each on 16 vCPUs (AMD EPYC, Intel Xeon).", "r²SCAN+rVV10 single point on a slab in our DFT code, with a search for lower electronic states, 2 runs (64 to 69 atoms): 550 to 606 s each on 16 vCPUs (Intel Xeon).", "optB88-vdW single point on a slab in our DFT code, with a search for lower electronic states, 2 runs (64 to 69 atoms): 158 to 211 s each on 16 vCPUs (AMD EPYC, Intel Xeon).", "RPBE single point on a slab in our DFT code, with a search for lower electronic states, 2 runs (64 to 69 atoms): 209 to 316 s each on 16 vCPUs (AMD EPYC, Intel Xeon).", "searches for saddles and their ends with a learned potential, and not DFT (69 atoms): 5 s on one shared H100.", "rev-vdW-DF2 force constants of an adsorbate by finite differences in our DFT code (69 atoms): 527 s on 16 vCPUs (AMD EPYC)."]}